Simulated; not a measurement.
{"formula": "CaClF", "space_group": "P4/nmm", "property": "electric field gradients and quadrupole couplings", "method": {"name": "r²SCAN", "program": "dft", "known_error": "In our tests on 74 crystals, 83 quadrupole couplings of various elements lay typically 10% from the measured ones, and within 25% four times in five, though small ones can be far off."}, "notes": ["The gradients are for atoms at rest. Vzz is the tensor's principal value of largest size. A coupling is the size of eQVzz/h, for the isotope's tabulated quadrupole moment Q (Stone, IAEA, INDC(NDS)-0833, 2021).", "The remaining notes are on the crystal's structure and ground state.", "The gap of a halide in r²SCAN is typically 25 to 35% too narrow, by our tests."], "structure": {"origin_choice": 2, "cell": {"a": 3.867, "c": 6.871}, "sites": [["Ca", "2c", 0.25, 0.25, 0.1932], ["Cl", "2c", 0.25, 0.25, 0.6465], ["F", "2a", 0.75, 0.25, 0]], "relaxed_in": "r²SCAN", "starting_structure": "a measured one from the Crystallography Open Database"}, "values": {"sites": {"Ca": {"Vzz_1e21_V_per_m2": 0.79, "asymmetry": 0.0, "isotope": "43Ca", "quadrupole_coupling_size_MHz": 0.775, "highest_NQR_line_MHz": 0.166}, "Cl": {"Vzz_1e21_V_per_m2": -2.21, "asymmetry": 0.0, "Vzz_axis": "along c (towards a neighbouring Ca)", "isotope": "35Cl", "quadrupole_coupling_size_MHz": 4.37, "highest_NQR_line_MHz": 2.19}, "F": {"Vzz_1e21_V_per_m2": 0.6, "asymmetry": 0.0}}}, "ground_state": {"method": "r²SCAN", "program": "dft", "energy_above_hull_meV_per_atom": 0, "magnetic_order": "none"}, "notes_on_the_results": {"notes": ["By Löwdin's projections, Cl's p orbital along the axis of Vzz holds 1.86 electrons, and the two across it 1.84 each on average. These counts move charge from anions to cations, so they compare only between sites with like neighbours, and to about 0.03 electron. In our tests an imbalance of under 0.2 electron followed the gradient poorly."]}, "run_times": {"this_property": ["r²SCAN single point with electric field gradients (6 atoms, 384 k-points): 4 s on 4 vCPUs (AMD EPYC).", "r²SCAN single point (6 atoms, 384 k-points): 4 s on 4 vCPUs (AMD EPYC).", "Together these used 32 vCPU-seconds."]}}